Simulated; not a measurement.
{"formula": "Ti2Au3Zn", "space_group": "P-3m1", "property": "relaxed structure and formation energy", "method": {"name": "r²SCAN", "program": "our DFT code", "known_error": "On alloys and other crystals with few anions or none in our tests, it missed measured formation enthalpies by 0.05 eV per atom and volumes by 1.5% on average. Its competing phases and elements may have used any of our builds. Put on one zero, their energies agreed within 0.13 meV per atom in nine of ten, but about one magnetic run in fifty ended in another state."}, "notes": ["A learned potential took the relaxation's first steps, and DFT finished it. No distortion of lower symmetry was looked for, except any that an order of spins or orbitals brings, so the crystal may be unstable against one.", "The values with spin–orbit coupling rest on a further run, with no atom moved and the spins started along c. All the others leave it out. In our tests on six compounds, our DFT code and VASP differed by 0.01 eV per atom on average in the coupling's effect on the formation energy.", "The hull is built from a list of measured and predicted phases of these elements, in the same method. Most of those were relaxed by a learned potential and then loosely by DFT, which in a few left the potential's cell as it was.", "In our tests the cohesive energies of 22 transition metals missed by 0.4 eV per atom on average, and a compound carries its elements' errors in proportion.", "The states at the Fermi level are averaged over about 0.1 eV.", "A label such as Ti1 counts that element's sites, in the structure's order.", "The formation energy is relative to ω-Ti (lower in r²SCAN than its usual form), fcc Au and hcp Zn.", "Our list of phases has no other structure of this formula, so none was compared.", "r²SCAN can give a metal moments that are too large, or that the real one lacks, and can choose the wrong order."], "caution": "Some of these results are doubtful; see the notes after them.", "structure": {"cell": {"a": 4.547, "c": 11.109}, "sites": [["Ti", "1a", 0, 0, 0], ["Ti", "1b", 0, 0, 0.5], ["Ti", "2d", "1/3", "2/3", 0.1447], ["Au", "2c", 0, 0, 0.2523], ["Au", "2d", "1/3", "2/3", 0.4017], ["Au", "2d", "1/3", "2/3", 0.8862], ["Zn", "2d", "1/3", "2/3", 0.6458]], "relaxed_in": "r²SCAN", "before_relaxation": {"source": "a calculated one from the Alexandria database", "space_group": "P-3m1", "cell": {"a": 4.575, "c": 11.256}, "sites": [["Ti", "1a", 0, 0, 0], ["Ti", "1b", 0, 0, 0.5], ["Ti", "2d", "1/3", "2/3", 0.1743], ["Au", "2c", 0, 0, 0.2498], ["Au", "2d", "1/3", "2/3", 0.4205], ["Au", "2d", "1/3", "2/3", 0.9267], ["Zn", "2d", "1/3", "2/3", 0.6691]]}}, "values": {"formation_energy_eV_per_atom": -0.378, "energy_above_hull_meV_per_atom": 67, "cohesive_energy_eV_per_atom": 3.9, "band_gap_eV": 0.0, "states_at_fermi_level_per_eV_per_atom": 0.57, "unenhanced_sommerfeld_coefficient_mJ_per_K2_per_mol_of_atoms": 1.33, "density_g_per_cm3": 12.56, "volume_Å3_per_atom": 16.57, "magnetic_order": "ferromagnetic", "kind_of_order_is_decided_in_this_method": true, "net_moment_μB_per_formula_unit": 1.49, "formation_energy_with_spin_orbit_eV_per_atom": -0.407, "band_gap_with_spin_orbit_eV": 0.0, "states_at_fermi_level_with_spin_orbit_per_eV_per_atom": 0.57, "dimensions_of_bonding": 3, "is_polar": false, "nearest_neighbours_Å": {"Ti–Au": 2.65, "Au–Zn": 2.67}, "neighbours": {"Ti1": "8 Au (2 at 2.80 and 6 at 2.91 Å) and 6 Ti at 3.08 Å", "Ti2": "8 Au (2 at 2.75 and 6 at 2.84 Å) and 6 Zn at 3.08 Å", "Ti3": "8 Au at 2.65 to 2.88 Å and 3 Ti at 3.08 Å", "Au1": "5 Ti (1 at 2.75, 1 at 2.80 and 3 at 2.88 Å), 3 Zn at 2.86 Å and 6 Au (3 at 3.04 and 3 at 3.11 Å)", "Au2": "4 Zn (3 at 2.68 and 1 at 2.71 Å), 4 Ti (3 at 2.84 and 1 at 2.86 Å) and 3 Au at 3.11 Å", "Au3": "7 Ti (3 at 2.65, 1 at 2.87 and 3 at 2.91 Å), 1 Zn at 2.67 Å and 3 Au at 3.04 Å", "Zn": "8 Au at 2.67 to 2.86 Å and 3 Ti at 3.08 Å"}, "lowest_mixture_of_other_formulas": [{"formula": "TiAuZn", "space_group": "P6_3/mmc", "share_of_atoms": 0.5, "formation_energy_eV_per_atom": -0.401, "structure_is_by_analogy": true}, {"formula": "TiAu2", "space_group": "Cmcm", "share_of_atoms": 0.5, "formation_energy_eV_per_atom": -0.489, "structure_is_from": "our own calculations"}], "energy_above_that_mixture_meV_per_atom": 67}, "notes_on_the_results": {"notes": ["The crystal's relaxation moved far from the starting structure."]}, "run_times": {"relaxation_and_ground_state": ["The learned potential PET-MAD, first guess at the structure, which DFT may not use (12 atoms): 13 s on 4 vCPUs (AMD EPYC).", "Our DFT code, r²SCAN single point, 6 runs (12 atoms): from 16 s (50 k-points, spin-polarised) to 53 s (243 k-points, spin-polarised, light settings) on 4 vCPUs (Intel Xeon), summing to 3.0 min.", "Our DFT code, r²SCAN single point, 12 runs (spin-polarised): from 24 s (24 atoms, 128 k-points, light settings) to 9.9 min (48 atoms, 144 k-points) on 16 vCPUs (Intel Xeon), summing to 23 min.", "Our DFT code, r²SCAN relaxation, 2 runs (spin-polarised): 63 s (12 atoms, 243 k-points, 9 steps) and 5.8 min (48 atoms, 48 k-points, 6 steps) on 16 vCPUs (Intel Xeon).", "Our DFT code, r²SCAN single point with band energies (12 atoms, 576 k-points, bands at 139 k-points, spin-polarised): 48 s on 16 vCPUs (Intel Xeon).", "Our DFT code, r²SCAN single point with density of states (12 atoms, 144 k-points, 1,152-point k-mesh for the density of states, spin-polarised): 19 s on 16 vCPUs (Intel Xeon).", "Our DFT code, r²SCAN+SOC single point with density of states (12 atoms, 144 k-points, 1,152-point k-mesh for the density of states): 78 s on 16 vCPUs (Intel Xeon).", "Together these used 8.9 vCPU-hours."]}}